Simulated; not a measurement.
{"formula": "BeSe", "space_group": "F-43m", "property": "electronic permittivity and Born charges", "method": {"name": "HSE06 perturbation theory, with the ions held, on the structure from r²SCAN", "program": "dft", "known_error": "In our tests of HSE06 on 19 crystals without moments, the electronic permittivity was typically 2% from the measured one, and at worst 35% too low."}, "notes": ["The indices and the reflectance, at normal incidence, hold well below the gap and above the vibrations, and the polarisability is by Clausius and Mossotti's relation.", "The structure's stability wasn't tested in HSE06.", "The remaining notes are on the crystal's structure and ground state.", "The gap in r²SCAN is typically 20 to 30% too narrow, by our tests."], "structure": {"cell": {"a": 5.163}, "sites": [["Be", "4a", 0, 0, 0], ["Se", "4c", 0.25, 0.25, 0.25]], "relaxed_in": "r²SCAN", "starting_structure": "a calculated one from the Materials Project"}, "values": {"electronic_permittivity": 5.57, "refractive_index": 2.36, "principal_refractive_indices": [2.359, 2.359, 2.359], "birefringence": 0.0, "reflectance_below_the_gap": 0.164, "electronic_polarisability_Å3_per_formula_unit": 4.96, "electronic_permittivity_tensor": [[5.57, 0, 0], [0, 5.57, 0], [0, 0, 5.57]], "born_charges_e": [{"site": "Be", "mean": 1.61}, {"site": "Se", "mean": -1.61}]}, "measured": ["Measured: electronic permittivity 6.1."], "ground_state": {"method": "r²SCAN", "program": "dft", "energy_above_hull_meV_per_atom": 0, "magnetic_order": "none"}, "run_times": {"this_property": ["HSE06 single point (2 atoms, 4×4×4 k-mesh): 3 s on 16 vCPUs (Intel Xeon).", "HSE06 DFPT permittivity and Born charges with their ground state (2 atoms, 4×4×4 k-mesh, 6×6×6 k-mesh for the field's response in a reduced basis, 4×4×4 k-mesh for the exact exchange in that response): 18 s on 16 vCPUs (AMD EPYC).", "Together these used 5.6 vCPU-minutes."]}}